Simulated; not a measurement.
{"formula": "Sr2IrPdGa4", "space_group": "Amm2", "property": "Bader charges", "method": {"name": "r²SCAN, with Bader's analysis of the density", "program": "our DFT code", "known_error": "In our tests on over 100 crystals, our DFT code's and VASP's mean charges of an element differed by 0.01 e in the median, and by about 0.3 e at most, in perchlorates, where our DFT code's match a calculation with all the electrons."}, "notes": ["Sites are numbered by element in the order of the structure's list, and are given only where an element's atoms differ by 0.05 e or more.", "A Bader charge is not an oxidation state: in a salt it's usually smaller, and in an alloy it also counts how the atoms share the space.", "Our own script averages the atoms' charges, and gives any maximum of the density on a bond between two like atoms of a non-metal or metalloid to those atoms.", "Electrons between the atoms, as in an electride, count as an atom's unless the density has a maximum there.", "The values leave out spin–orbit coupling."], "values": {"mean_charges_e": {"Sr": 1.37, "Ir": -1.55, "Pd": -1.13, "Ga": -0.02}, "charges_of_unlike_sites_e": {"Ga1": 0.03, "Ga2": -0.06}, "mean_basin_volumes_Å3": {"Sr": 19.7, "Ir": 26.2, "Pd": 23.3, "Ga": 21.0}}, "structure": {"cell": {"a": 7.347, "b": 4.187, "c": 11.235}, "sites": [["Sr", "2a", 0, 0, 0], ["Sr", "2b", 0.5, 0, 0.1069], ["Ir", "2a", 0, 0, 0.2714], ["Pd", "2b", 0.5, 0, 0.8349], ["Ga", "4c", 0.1882, 0, 0.7268], ["Ga", "4c", 0.3039, 0, 0.3817]], "relaxed_in": "r²SCAN", "starting_structure": "a calculated one from the Open Quantum Materials Database"}, "ground_state": {"method": "r²SCAN", "program": "our DFT code", "energy_above_hull_meV_per_atom": 37, "magnetic_order": "none"}, "run_times": {"this_property": ["Our DFT code, r²SCAN single point with Bader charges (8 atoms, 540 k-points): 48 s on 4 vCPUs (AMD EPYC)."]}}